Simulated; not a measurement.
{"formula": "ScZrNi4Al2", "space_group": "P-6m2", "property": "relaxed structure and formation energy", "method": {"name": "r²SCAN", "program": "dft", "known_error": "On alloys and other crystals with few anions or none in our tests, it missed measured formation enthalpies by 0.05 eV per atom and volumes by 1.5% on average. Its competing phases and elements may have used any of our builds. Put on one zero, their energies agreed within 0.13 meV per atom in nine of ten, but about one magnetic run in fifty ended in another state."}, "notes": ["A learned potential took the relaxation's first steps, and DFT finished it. No distortion of lower symmetry was looked for, except any that an order of spins or orbitals brings, so the crystal may be unstable against one.", "The hull is built from a list of measured and predicted phases of these elements, in the same method. Most of those were relaxed by a learned potential and then loosely by DFT, which in a few left the potential's cell as it was.", "In our tests the cohesive energies of 22 transition metals missed by 0.4 eV per atom on average, and a compound carries its elements' errors in proportion.", "The states at the Fermi level are averaged over about 0.1 eV.", "A label such as Ni1 counts that element's sites, in the structure's order.", "Our list of phases has no other structure of this formula, so none was compared."], "structure": {"cell": {"a": 4.062, "c": 8.07}, "sites": [["Sc", "1a", 0, 0, 0], ["Zr", "1d", "1/3", "2/3", 0.5], ["Ni", "2g", 0, 0, 0.3344], ["Ni", "2h", "1/3", "2/3", 0.1688], ["Al", "2i", "2/3", "1/3", 0.2463]], "relaxed_in": "r²SCAN", "before_relaxation": {"source": "a calculated one from the Open Quantum Materials Database", "space_group": "P-6m2", "cell": {"a": 4.095, "c": 8.091}, "sites": [["Sc", "1a", 0, 0, 0], ["Zr", "1d", "1/3", "2/3", 0.5], ["Ni", "2g", 0, 0, 0.3358], ["Ni", "2h", "1/3", "2/3", 0.1674], ["Al", "2i", "2/3", "1/3", 0.2473]]}}, "values": {"formation_energy_eV_per_atom": -0.608, "energy_above_hull_meV_per_atom": 22, "cohesive_energy_eV_per_atom": 5.05, "band_gap_eV": 0.0, "states_at_fermi_level_per_eV_per_atom": 0.81, "unenhanced_sommerfeld_coefficient_mJ_per_K2_per_mol_of_atoms": 1.9, "density_g_per_cm3": 6.12, "volume_Å3_per_atom": 14.41, "magnetic_order": "none", "dimensions_of_bonding": 3, "is_polar": false, "nearest_neighbours_Å": {"Ni–Al": 2.43, "Zr–Ni": 2.67, "Sc–Ni": 2.7}, "neighbours": {"Sc": "8 Ni (2 at 2.70 and 6 at 2.71 Å) and 6 Al at 3.07 Å", "Zr": "8 Ni (2 at 2.67 and 6 at 2.70 Å) and 6 Al at 3.11 Å", "Ni1": "3 Al at 2.45 Å, 4 Ni (1 at 2.67 and 3 at 2.70 Å), 1 Sc at 2.70 Å and 3 Zr at 2.70 Å", "Ni2": "3 Al at 2.43 Å, 1 Zr at 2.67 Å, 4 Ni (3 at 2.70 and 1 at 2.72 Å) and 3 Sc at 2.71 Å", "Al": "6 Ni (3 at 2.43 and 3 at 2.45 Å), 3 Sc at 3.07 Å and 3 Zr at 3.11 Å"}, "shortest_distances_of_other_pairs_Å": {"Al–Al": 3.98}, "lowest_mixture_of_other_formulas": [{"formula": "ScNi2Al", "space_group": "Fm-3m", "share_of_atoms": 0.5, "formation_energy_eV_per_atom": -0.622, "structure_is_from": "the Materials Project"}, {"formula": "Ni2ZrAl", "space_group": "P6_3/mmc", "share_of_atoms": 0.5, "formation_energy_eV_per_atom": -0.639, "structure_is_from": "OQMD"}], "energy_above_that_mixture_meV_per_atom": 22}, "notes_on_the_results": {"notes": ["The formation energy is relative to hcp Sc (ferromagnetic in r²SCAN, unlike the real metal; the moments lower that metal by about 40 meV per Sc atom), ω-Zr (lower in r²SCAN than its usual form), ferromagnetic fcc Ni and fcc Al.", "No lower state came from starting with parallel or opposed spins."]}, "run_times": {"relaxation_and_ground_state": ["The learned potential PET-OMat, first guess at the structure, which DFT may not use (8 atoms): 9 s on 4 vCPUs (AMD EPYC).", "r²SCAN single point, 20 runs: from 13 s (8 atoms, 405 k-points, spin-polarised, light settings) to 65 s (16 atoms, 243 k-points, spin-polarised, light settings) on 4 vCPUs (Intel Xeon), summing to 7.9 min.", "r²SCAN single point (16 atoms, 250 k-points, spin-polarised, light settings): 42 s on 16 vCPUs (Intel Xeon).", "r²SCAN relaxation (8 atoms, 405 k-points, 4 steps): 22 s on 4 vCPUs (Intel Xeon).", "r²SCAN single point with band energies (8 atoms, 500 k-points, bands at 158 k-points): 36 s on 4 vCPUs (Intel Xeon).", "Together these used 47 vCPU-minutes."]}}